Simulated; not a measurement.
{"formula": "Na3MnNp2N6", "space_group": "C2/m", "property": "magnetic ground state among collinear orders", "method": {"name": "r²SCAN", "program": "dft", "known_error": "On compounds of Ce, Yb and the actinides in our tests, it told rightly whether a magnet has a net moment or is an antiferromagnet in 29 of 41, and gave moments to 30 of 43 that have no magnetic order."}, "notes": ["The moments are spins alone, and a site's is that within a sphere whose radius is about 0.4 of its atom's shortest bond.", "A label such as N1 counts that element's sites, in the structure's order.", "The values with spin–orbit coupling rest on a further run, with no atom moved and the spins started along c. All the others leave it out. A small change in an actinide's spin doesn't show that the coupling matters little.", "One of its competing phases is an azide, and r²SCAN makes azides too stable beside N₂. So an azide can seem stable though the real one would release energy by giving off N₂.", "A partly filled 5f shell has several states in r²SCAN, and a calculation can end in one that is up to 0.1 eV per atom above the lowest, with another gap and another ranking of the magnetic orders.", "The moments on neptunium are the spins alone, without the orbital moment, which opposes the spin and is usually as large or larger. The real moments on neptunium, and their order, may be quite different, or they may vanish.", "r²SCAN puts the filled 5f levels of neptunium too high and the empty ones too low, so the real gap may be much wider than r²SCAN's."], "caution": "Some of these results are doubtful; see the notes after them.", "values": {"magnetic_order": "antiferromagnetic", "kind_of_order_is_decided_in_this_method": true, "net_moment_μB_per_formula_unit": 0.0, "site_moments_μB": {"Mn": [3.32, -3.32], "Np": [1.07, -1.07], "N1": [0.12, -0.12]}, "with_spin_orbit": {"sizes_of_spin_moments_μB": {"Mn": 3.32, "Np": 0.98}}, "without_it_on_the_same_k_points": {"sizes_of_spin_moments_μB": {"Mn": 3.32, "Np": 1.07}}, "list_of_orders": [{"order": "the ground state's order (spins opposed in none of the Mn–Np pairs at 3.24 Å, all of the Np–Np pairs at 3.29 Å, all of the Mn–Np pairs at 3.50 Å and none of the Mn–Mn pairs at 5.79 Å)", "energy_meV_per_magnetic_atom": -5.9}, {"order": "spins opposed in none of the Mn–Np pairs at 3.24 Å, all of the Np–Np pairs at 3.29 Å, all of the Mn–Np pairs at 3.50 Å and all of the Mn–Mn pairs at 5.79 Å", "energy_meV_per_magnetic_atom": -5.8}, {"order": "parallel spins", "energy_meV_per_magnetic_atom": 0}, {"order": "spins opposed in all of the Mn–Np pairs at 3.24 Å, all of the Np–Np pairs at 3.29 Å, none of the Mn–Np pairs at 3.50 Å and none of the Mn–Mn pairs at 5.79 Å", "energy_meV_per_magnetic_atom": 21}, {"order": "Mn opposed to Np (spins opposed in all of the Mn–Np pairs at 3.24 Å, none of the Np–Np pairs at 3.29 Å, all of the Mn–Np pairs at 3.50 Å and none of the Mn–Mn pairs at 5.79 Å) (0.8 μB on Np)", "energy_meV_per_magnetic_atom": 32}]}, "structure": {"cell": {"a": 5.514, "b": 10.4, "c": 5.786, "beta": 105.08}, "sites": [["Na", "2a", 0, 0, 0], ["Na", "4g", 0, 0.3434, 0], ["Mn", "2d", 0, 0.5, 0.5], ["Np", "4h", 0, 0.1636, 0.5], ["N", "4i", 0.239, 0, 0.6832], ["N", "8j", 0.2453, 0.1683, 0.3052]], "relaxed_in": "r²SCAN", "starting_structure": "a calculated one from the Alexandria database"}, "ground_state": {"method": "r²SCAN", "program": "dft", "energy_above_hull_meV_per_atom": 27}, "notes_on_the_results": {"notes": ["By their coarse meshes of k-points, the list's energies can be several meV off.", "Spins are parallel out to 3.24 Å, and opposed in all of the Np–Np pairs at 3.29 Å and in none at 3.40 Å. The spins form (010) layers 1.8 Å apart, three up and three down.", "This is the lowest state found from 12 collinear starts. The list's distances and energies, per Mn or Np atom, are from rougher runs with fewer k-points, on the structure relaxed from parallel spins. With the two compared states relaxed and with the full k-points, this state lies 6.0 meV per Mn or Np atom below parallel spins. The list leaves out further states, from 0.0 up."]}}